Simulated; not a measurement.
{"formula": "Mn3Ge5Br16", "space_group": "Cm", "property": "electric field gradients and quadrupole couplings", "method": {"name": "r²SCAN+U+rVV10 (U = 1.7 eV on Mn)", "program": "dft", "known_error": "In our tests on 74 crystals, none a known magnet or with a U, 83 quadrupole couplings lay typically 10% from the measured ones, but small ones can be far off, and in four salts with nearly degenerate d orbitals Fe's Mössbauer splittings were mostly 1.6 to 3 times too large."}, "notes": ["The gradients are for atoms at rest. Vzz is the tensor's principal value of largest size. A coupling is the size of eQVzz/h, for the isotope's tabulated quadrupole moment Q (Stone, IAEA, INDC(NDS)-0833, 2021). A site's number counts its element's sites in the structure's order.", "The gradients are those of the magnetic state, whose order, uneven filling of the orbitals or slight distortion can give a site a gradient or an asymmetry that the structure's symmetry forbids. Where it makes a site's atoms differ, the largest is given. An NQR line leaves out the hyperfine field of that order, which would split it.", "The remaining notes are on the crystal's structure and ground state.", "In our tests on five chlorides and bromides, the gap in r²SCAN with a U was up to 1.5 eV too narrow.", "r²SCAN+U+rVV10 can choose the wrong magnetic order, or give one to a crystal that really has none."], "caution": "Some of these results are doubtful; see the notes after them.", "values": {"sites": {"Mn1": {"Vzz_1e21_V_per_m2": -0.144, "asymmetry": 0.76, "isotope": "55Mn", "quadrupole_coupling_size_MHz": 1.15, "highest_NQR_line_MHz": 0.317}, "Mn2": {"Vzz_1e21_V_per_m2": 0.5, "asymmetry": 0.46, "isotope": "55Mn", "quadrupole_coupling_size_MHz": 3.97, "highest_NQR_line_MHz": 1.15}, "Ge1": {"Vzz_1e21_V_per_m2": -2.02, "asymmetry": 0.9, "isotope": "73Ge", "quadrupole_coupling_size_MHz": 9.57, "highest_NQR_line_MHz": 1.48}, "Ge2": {"Vzz_1e21_V_per_m2": -1.63, "asymmetry": 0.97, "isotope": "73Ge", "quadrupole_coupling_size_MHz": 7.73, "highest_NQR_line_MHz": 1.18}, "Ge3": {"Vzz_1e21_V_per_m2": -2.0, "asymmetry": 0.55, "isotope": "73Ge", "quadrupole_coupling_size_MHz": 9.49, "highest_NQR_line_MHz": 1.54}, "Ge4": {"Vzz_1e21_V_per_m2": -1.44, "asymmetry": 0.43, "isotope": "73Ge", "quadrupole_coupling_size_MHz": 6.82, "highest_NQR_line_MHz": 1.12}, "Br1": {"Vzz_1e21_V_per_m2": 7.22, "asymmetry": 0.75, "Vzz_axis": "towards a neighbouring Ge", "isotope": "79Br", "quadrupole_coupling_size_MHz": 53.9, "highest_NQR_line_MHz": 29.3}, "Br2": {"Vzz_1e21_V_per_m2": -5.07, "asymmetry": 0.67, "Vzz_axis": "at 14° to its shortest bond (to Mn)", "isotope": "79Br", "quadrupole_coupling_size_MHz": 37.9, "highest_NQR_line_MHz": 20.3}, "Br3": {"Vzz_1e21_V_per_m2": -23.6, "asymmetry": 0.68, "Vzz_axis": "at 85° to its shortest bond (to Ge)", "isotope": "79Br", "quadrupole_coupling_size_MHz": 176, "highest_NQR_line_MHz": 94.7}, "Br4": {"Vzz_1e21_V_per_m2": -5.1, "asymmetry": 0.38, "Vzz_axis": "at 59° to its shortest bond (to Mn)", "isotope": "79Br", "quadrupole_coupling_size_MHz": 38.0, "highest_NQR_line_MHz": 19.5}, "Br5": {"Vzz_1e21_V_per_m2": 8.42, "asymmetry": 0.48, "Vzz_axis": "towards a neighbouring Ge", "isotope": "79Br", "quadrupole_coupling_size_MHz": 62.9, "highest_NQR_line_MHz": 32.6}, "Br6": {"Vzz_1e21_V_per_m2": 5.6, "asymmetry": 0.2, "Vzz_axis": "towards a neighbouring Ge", "isotope": "79Br", "quadrupole_coupling_size_MHz": 41.8, "highest_NQR_line_MHz": 21.0}, "Br7": {"Vzz_1e21_V_per_m2": -4.49, "asymmetry": 0.79, "Vzz_axis": "at 40° to its shortest bond (to Mn)", "isotope": "79Br", "quadrupole_coupling_size_MHz": 33.5, "highest_NQR_line_MHz": 18.4}, "Br8": {"Vzz_1e21_V_per_m2": -20.6, "asymmetry": 0.38, "Vzz_axis": "at 86° to its shortest bond (to Mn)", "isotope": "79Br", "quadrupole_coupling_size_MHz": 154, "highest_NQR_line_MHz": 78.6}, "Br9": {"Vzz_1e21_V_per_m2": -23.5, "asymmetry": 0.64, "Vzz_axis": "at 88° to its shortest bond (to Ge)", "isotope": "79Br", "quadrupole_coupling_size_MHz": 176, "highest_NQR_line_MHz": 93.6}, "Br10": {"Vzz_1e21_V_per_m2": -23.3, "asymmetry": 0.61, "Vzz_axis": "at 87° to its shortest bond (to Ge)", "isotope": "79Br", "quadrupole_coupling_size_MHz": 174, "highest_NQR_line_MHz": 92.1}, "Br11": {"Vzz_1e21_V_per_m2": 13.9, "asymmetry": 0.33, "Vzz_axis": "towards a neighbouring Ge", "isotope": "79Br", "quadrupole_coupling_size_MHz": 104, "highest_NQR_line_MHz": 52.8}, "Br12": {"Vzz_1e21_V_per_m2": 14.1, "asymmetry": 0.4, "Vzz_axis": "towards a neighbouring Ge", "isotope": "79Br", "quadrupole_coupling_size_MHz": 105, "highest_NQR_line_MHz": 54.1}}}, "structure": {"cell": {"a": 13.809, "b": 7.889, "c": 12.843, "beta": 90.37}, "sites": [["Mn", "2a", 0, 0, 0], ["Mn", "4b", 0.0791, 0.2509, 0.5039], ["Ge", "2a", 0.3219, 0, 0.5084], ["Ge", "2a", 0.4974, 0, 0.2583], ["Ge", "2a", 0.839, 0, 0.756], ["Ge", "4b", 0.2462, 0.2467, 0.0055], ["Br", "2a", 0.1602, 0, 0.3849], ["Br", "2a", 0.1613, 0, 0.8792], ["Br", "2a", 0.3266, 0, 0.1302], ["Br", "2a", 0.5051, 0, 0.6215], ["Br", "2a", 0.6584, 0, 0.3818], ["Br", "2a", 0.6717, 0, 0.8693], ["Br", "2a", 0.8425, 0, 0.1232], ["Br", "2a", 1.0029, 0, 0.6151], ["Br", "4b", 0.0855, 0.2411, 0.1155], ["Br", "4b", 0.2415, 0.2408, 0.6199], ["Br", "4b", 0.4223, 0.2633, 0.8707], ["Br", "4b", 0.4261, 0.2493, 0.3714]], "relaxed_in": "r²SCAN+U+rVV10 (U = 1.7 eV on Mn)", "starting_structure": "a calculated one from the Alexandria database"}, "ground_state": {"method": "r²SCAN+U+rVV10", "program": "dft", "energy_above_hull_meV_per_atom": 21, "magnetic_order": "ferrimagnetic", "kind_of_order_is_decided_in_this_method": false}, "notes_on_the_results": {"notes": ["By Löwdin's projections, Br10's p orbital along the axis of Vzz holds 1.94 electrons, and the two across it 1.72 each on average; Br3's p orbital along the axis of Vzz holds 1.93 electrons, and the two across it 1.68 each on average; Br9's p orbital along the axis of Vzz holds 1.94 electrons, and the two across it 1.72 each on average. These counts move charge from anions to cations, so they compare only between sites with like neighbours, and to about 0.03 electron. In our tests such counts followed large changes of a gradient, but not always those of about 10%.", "Where the asymmetry is near 1, Vzz's sign and axis say little.", "The remaining notes are on the crystal's structure and ground state.", "The crystal's strongest bonds, judged by their lengths, formed layers before its relaxation, and now form a three-dimensional network.", "The magnetic order is undecided, since the lowest states are too close to rank with confidence."]}, "run_times": {"this_property": ["r²SCAN+U+rVV10 single point with electric field gradients (24 atoms, 70 k-points, spin-polarised): 2.9 min on 16 vCPUs (Intel Xeon).", "r²SCAN+U+rVV10 single point (24 atoms, 70 k-points, spin-polarised): 3.0 min on 16 vCPUs (Intel Xeon).", "Together these used 94 vCPU-minutes."]}}